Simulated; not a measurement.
{"formula": "Mg3Cu4Al7", "space_group": "C2/m", "property": "relaxed structure and formation energy", "method": {"name": "r²SCAN", "program": "dft", "known_error": "On alloys and other crystals with few anions or none in our tests, it missed measured formation enthalpies by 0.05 eV per atom and volumes by 1.5% on average. Its competing phases and elements may have used any of our builds. Put on one zero, their energies agreed within 0.13 meV per atom in nine of ten, but about one magnetic run in fifty ended in another state."}, "notes": ["A learned potential took the relaxation's first steps, and DFT finished it. No distortion of lower symmetry was looked for, except any that an order of spins or orbitals brings, so the crystal may be unstable against one.", "The hull is built from a list of measured and predicted phases of these elements, in the same method. Most of those were relaxed by a learned potential and then loosely by DFT, which in a few left the potential's cell as it was.", "In our tests the cohesive energies of 22 transition metals missed by 0.4 eV per atom on average, and a compound carries its elements' errors in proportion.", "The states at the Fermi level are averaged over about 0.1 eV.", "A label such as Mg1 counts that element's sites, in the structure's order.", "The formation energy is relative to hcp Mg, fcc Cu and fcc Al.", "Our list of phases has no other structure of this formula, so none was compared."], "structure": {"cell": {"a": 14.427, "b": 4.006, "c": 9.361, "beta": 123.73}, "sites": [["Mg", "2a", 0, 0, 0], ["Mg", "4i", 0.3082, 0, 0.2982], ["Cu", "4i", 0.1106, 0, 0.8198], ["Cu", "4i", 0.3309, 0, 0.7341], ["Al", "2c", 0, 0, 0.5], ["Al", "4i", 0.1655, 0, 0.4248], ["Al", "4i", 0.3192, 0, 0.9857], ["Al", "4i", 0.4887, 0, 0.7006]], "relaxed_in": "r²SCAN", "before_relaxation": {"source": "a calculated one from the Alexandria database", "space_group": "C2/m", "cell": {"a": 14.596, "b": 3.997, "c": 9.485, "beta": 123.46}, "sites": [["Mg", "2a", 0, 0, 0], ["Mg", "4i", 0.3079, 0, 0.2983], ["Cu", "4i", 0.1125, 0, 0.8189], ["Cu", "4i", 0.3324, 0, 0.7369], ["Al", "2c", 0, 0, 0.5], ["Al", "4i", 0.1673, 0, 0.4289], ["Al", "4i", 0.3203, 0, 0.9868], ["Al", "4i", 0.4884, 0, 0.6996]]}}, "values": {"formation_energy_eV_per_atom": -0.13, "energy_above_hull_meV_per_atom": 73, "cohesive_energy_eV_per_atom": 3.41, "band_gap_eV": 0.0, "states_at_fermi_level_per_eV_per_atom": 0.26, "unenhanced_sommerfeld_coefficient_mJ_per_K2_per_mol_of_atoms": 0.62, "density_g_per_cm3": 3.81, "volume_Å3_per_atom": 16.07, "magnetic_order": "none", "dimensions_of_bonding": 3, "is_polar": false, "nearest_neighbours_Å": {"Cu–Al": 2.45, "Mg–Cu": 2.73}, "neighbours": {"Mg1": "6 Cu (2 at 2.89 and 4 at 3.07 Å) and 10 Al (4 at 3.23, 2 at 3.31 and 4 at 3.37 Å)", "Mg2": "4 Cu (2 at 2.73 and 2 at 2.84 Å) and 10 Al at 2.89 to 3.17 Å", "Cu1": "6 Al (2 at 2.48, 1 at 2.49 and 3 at 2.51 Å) and 3 Mg (2 at 2.84 and 1 at 2.89 Å)", "Cu2": "5 Al at 2.45 to 2.53 Å and 4 Mg (2 at 2.73 and 2 at 3.07 Å)", "Al1": "2 Cu at 2.49 Å (180° apart), 6 Al (4 at 2.81 and 2 at 2.84 Å) and 4 Mg at 3.07 Å [distorted cuboctahedron]", "Al2": "3 Cu (2 at 2.51 and 1 at 2.53 Å), 5 Al (2 at 2.73, 1 at 2.84 and 2 at 2.85 Å) and 4 Mg (1 at 2.89, 2 at 3.13 and 1 at 3.31 Å)", "Al3": "4 Cu (1 at 2.45 and 3 at 2.51 Å), 3 Al (1 at 2.70 and 2 at 2.94 Å) and 5 Mg (2 at 3.01, 1 at 3.02 and 2 at 3.23 Å)", "Al4": "3 Cu (1 at 2.46 and 2 at 2.48 Å), 5 Al (1 at 2.70, 2 at 2.73 and 2 at 2.81 Å) and 4 Mg (1 at 2.92, 1 at 3.17 and 2 at 3.37 Å)"}, "shortest_distances_of_other_pairs_Å": {"Cu–Cu": 3.68, "Mg–Mg": 3.71}, "lowest_mixture_of_other_formulas": [{"formula": "MgCuAl2", "space_group": "Cmcm", "share_of_atoms": 0.775, "formation_energy_eV_per_atom": -0.192, "structure_is_from": "the Materials Project"}, {"formula": "Mg2Cu6Al5", "space_group": "Pm-3", "share_of_atoms": 0.133, "formation_energy_eV_per_atom": -0.255, "structure_is_from": "the Materials Project"}, {"formula": "CuAl2", "space_group": "Fm-3m", "share_of_atoms": 0.092, "formation_energy_eV_per_atom": -0.211, "structure_is_from": "the Materials Project"}], "energy_above_that_mixture_meV_per_atom": 73}, "notes_on_the_results": {"notes": ["No moments survive from a start with parallel spins."]}, "run_times": {"relaxation_and_ground_state": ["The learned potential PET-MAD, first guess at the structure, which DFT may not use (14 atoms): 22 s on 4 vCPUs (AMD EPYC).", "r²SCAN single point, 2 runs (14 atoms): 8 s (144 k-points, light settings) and 16 s (48 k-points, spin-polarised) on 4 vCPUs (AMD EPYC).", "r²SCAN single point, 2 runs (14 atoms): 9 s (144 k-points, spin-polarised, light settings) and 19 s (432 k-points) on 16 vCPUs (AMD EPYC).", "r²SCAN relaxation, 2 runs (14 atoms): 13 s (200 k-points, 5 steps) and 15 s (432 k-points, 4 steps) on 16 vCPUs (AMD EPYC).", "r²SCAN single point with band energies (14 atoms, 225 k-points, bands at 283 k-points): 11 s on 16 vCPUs (AMD EPYC).", "Together these used 21 vCPU-minutes."]}}